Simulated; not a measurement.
{"formula": "Li2EuGeSe4", "space_group": "I-42m", "property": "band gap", "method": {"name": "HSE06, without phonons or spin–orbit coupling", "program": "our DFT code", "known_error": "In our tests on three rock-salt chalcogenides of divalent europium, HSE06's gap was 1 to 1.5 eV narrower than the measured one, and we have no test on its other compounds."}, "notes": ["Whether the gap is direct is judged in the zone of the magnetic cell, which is twice as large as the crystal's primitive cell and folds its bands.", "With divalent europium this gap depends on the code: VASP's is usually about 0.3 eV narrower than our DFT code's.", "HSE06 with spin–orbit coupling isn't set up here for magnets.", "The remaining notes are on the crystal's structure and ground state.", "r²SCAN can make the volume of a compound of divalent Eu 5% too small.", "r²SCAN puts europium's filled 4f states too high, so the real gap may be much wider than r²SCAN's.", "r²SCAN can choose the wrong magnetic order, or give one to a crystal that really has none."], "structure": {"cell": {"a": 6.899, "c": 7.979}, "sites": [["Li", "4d", 0, 0.5, 0.25], ["Eu", "2a", 0, 0, 0], ["Ge", "2b", 0, 0, 0.5], ["Se", "8i", 0.199, 0.199, 0.3319]], "relaxed_in": "r²SCAN", "starting_structure": "a calculated one, made by putting other elements into a structure from the Materials Project or the Crystallography Open Database and relaxing it with the learned potential PET-OMat"}, "values": {"band_gap_eV": 1.8, "gap_type": "indirect", "least_direct_gap_eV": 1.87, "band_gap_with_spin_orbit_eV": null}, "ground_state": {"method": "r²SCAN", "program": "our DFT code", "energy_above_hull_meV_per_atom": 0, "band_gap_eV": 0.17, "magnetic_order": "antiferromagnetic"}, "run_times": {"this_property": ["Our DFT code, HSE06 single point with band energies (16 atoms, 3×3×3 k-mesh, bands at 5 k-points, spin-polarised): 63 s on 16 vCPUs (AMD EPYC)."]}}